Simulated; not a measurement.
{"formula": "Rb4As2Se5", "space_group": "Cm", "property": "orbital make-up of the electronic states", "method": {"name": "r²SCAN+rVV10, with Löwdin's projections of the states", "program": "our DFT code", "known_error": "In our tests on 61 crystals, our DFT code and VASP agreed within 0.05 eV on a centre and 1 point on a share nine times in ten, but another choice of orbitals often changes a share by 10 to 60% of itself, and typically moves a centre by 0.1 eV, or by 0.3 for an early metal's d and 0.7 for a metal's p."}, "notes": ["Our DFT code projects the states on free atoms' orbitals, made orthogonal by Löwdin's method, and our own script averages over energy, so counts and shares are approximate.", "A shell's centre is the mean energy of the middle 80% of its filled states, over all its element's atoms, and its marks are the means around their 10% and 90% points. Its count includes its share of the bonds, so a formally empty shell has one too.", "Energies are from the valence-band top, and states are counted down to −17 eV. A shell may have gaps between its marks, so its centre is a mean and needn't be a level. Weight in a distant band can pull a mark far out, and the centre too.", "The shares of the highest filled and the lowest empty state are means over any states that are degenerate with them. Those within 0.3 eV can differ, since a flatter band nearby can outweigh that state.", "The rest of the states lies in shells that aren't named, such as most elements' outer s, or in no orbital, as between the atoms. Most metals' empty p shells aren't projected on, so their neighbours' counts and shares take in part of that weight.", "These states are calculated without spin–orbit coupling, which would split Rb 4p and Se 4p.", "The remaining notes are on the crystal's structure and ground state.", "The gap in r²SCAN+rVV10 is typically 20 to 30% too narrow, by our tests."], "values": {"filled_shells": {"Rb 4p": {"electrons_per_atom": 6.0, "centre_eV": -10.63, "lower_mark_eV": -10.9, "upper_mark_eV": -10.4}, "As 4s": {"electrons_per_atom": 1.8, "centre_eV": -10.42, "lower_mark_eV": -14.1, "upper_mark_eV": -4.2}, "As 4p": {"electrons_per_atom": 3.0, "centre_eV": null, "lower_mark_eV": null, "upper_mark_eV": -1.4}, "Se 4p": {"electrons_per_atom": 4.8, "centre_eV": -1.44, "lower_mark_eV": -4.4, "upper_mark_eV": -0.2}}, "shares_within_0.3_eV_of_the_valence_band_top_percent": {"Se 4p": 87, "As 4p": 7, "As 4s": 3, "the rest": 3}, "shares_within_0.3_eV_of_the_conduction_band_bottom_percent": {"As 4p": 35, "Se 4p": 34, "As 4s": 8, "the rest": 23}, "shares_of_the_highest_filled_state_percent": {"Se 4p": 85, "As 4p": 7, "As 4s": 5, "the rest": 3}, "shares_of_the_lowest_empty_state_percent": {"As 4p": 36, "Se 4p": 32, "As 4s": 8, "the rest": 25}}, "structure": {"cell": {"a": 11.124, "b": 7.94, "c": 9.468, "beta": 106.3}, "sites": [["Rb", "2a", 0, 0, 0], ["Rb", "2a", 0.1314, 0, 0.5921], ["Rb", "2a", 0.3533, 0, 0.341], ["Rb", "2a", 0.6767, 0, 0.6265], ["As", "2a", 0.4524, 0, 0.8667], ["As", "2a", 0.7096, 0, 0.2527], ["Se", "2a", 0.6803, 0, 0.9861], ["Se", "4b", 0.0933, 0.2647, 0.2924], ["Se", "4b", 0.4284, 0.2285, 0.7001]], "relaxed_in": "r²SCAN+rVV10", "starting_structure": "a calculated one from the Alexandria database"}, "ground_state": {"method": "r²SCAN+rVV10", "program": "our DFT code", "energy_above_hull_meV_per_atom": 32, "magnetic_order": "none"}, "notes_on_the_results": {"notes": ["Part of As 4p lies far down, among the s bands, which pull its lower mark down to −10.3 eV, and can pull its centre too, which comes out at −3.61 eV, so neither is given as a value.", "The highest energy at which Rb 4p holds most of the states is −10.25 eV, and the next band begins 1.00 eV above that.", "The remaining notes are on the crystal's structure and ground state.", "The crystal lies 32 meV per atom above another structure of this formula, one built by analogy with a form of K₄As₂Se₅, in space group P2_1/c."]}, "run_times": {"this_property": ["Our DFT code, r²SCAN+rVV10 single point with density of states (11 atoms, 48 k-points, 486-point k-mesh for the density of states): 61 s on 16 vCPUs (AMD EPYC)."]}}